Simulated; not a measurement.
{"formula": "NiGe", "space_group": "Pnma", "property": "dilute substitutional solute", "of": {"solute": "Ca"}, "method": {"name": "r²SCAN supercell, relaxed in a fixed cell and corrected for its strain", "program": "dft", "known_error": "In pure non-magnetic metals, plain r²SCAN missed 22 measured heats of solution by 0.13 eV on average and up to 0.5, 32 changes of volume by 0.6 Å³ and up to 3.8, with transition metals' the worst, and 18 bindings with a vacancy by 0.07 eV and up to 0.2, and all three heats at saturation were 0.3 to 0.7 eV too high; no compound was checked."}, "notes": ["One atom of Ca took the place of one of Ge or Ni in a supercell of 64 atoms that repeats every 10.5 Å, and the atoms were relaxed in the fixed cell. Each of two unlike sites was calculated.", "No site between the atoms was calculated. Each relaxation kept its starting symmetry, so a lower form with less would have been missed. Zero-point motion and the entropy of vibrations are left out."], "caution": "Some of these results are doubtful; see the notes after them.", "structure": {"cell": {"a": 5.317, "b": 3.443, "c": 5.807}, "sites": [["Ni", "4c", 0.0049, 0.25, 0.1924], ["Ge", "4c", 0.1906, 0.25, 0.5857]], "relaxed_in": "r²SCAN", "starting_structure": "a measured one from the Crystallography Open Database"}, "values": {"replaces": "Ge", "heat_of_solution_from_its_element_eV": 0.41, "chemical_potential_of_the_replaced_atom_for_that_heat_from_its_element_eV": -0.23, "heat_of_solution_at_saturation_eV": 2.14, "change_of_volume_Å3_per_solute_atom": 9.7}, "ground_state": {"method": "r²SCAN", "program": "dft", "energy_above_hull_meV_per_atom": 0, "magnetic_order": "none"}, "notes_on_the_results": {"notes": ["Its heat of solution on Ge is 0.41 eV, counted from fcc Ca (space group Fm-3m). That is for the growth of the host that favours the solute most, with a chemical potential, counted from the element at 0 K, of −0.23 eV for Ge, in equilibrium with solid Ni₃Ge₂ (structure by analogy). It would be 2.07 eV on Ni, in the growth that favours each. At saturation the heat on Ge is 2.14 eV, with chemical potentials, counted from the elements at 0 K, of −1.73 eV for Ca and −0.23 eV for Ge, in equilibrium with solid Ni₃Ge₂ (structure by analogy) and solid CaNi₂Ge₂ from the Materials Project. The higher that is, the less dissolves.", "Relaxing moves the nearest atoms: 6 Ni by 0.09 to 0.34 Å outwards. By the cell's stress and the host's bulk modulus, each atom of Ca would swell the crystal by 9.7 Å³, or 73% of a mean atom's volume. For the fixed cell's strain, 0.04 eV has been taken off its energy there. For so large a misfit, larger cells changed the heats by up to 0.2 eV in our tests. No moment was put on the solute."]}, "run_times": {"this_property": ["Choice of a supercell: 3 s on 16 vCPUs (Intel Xeon).", "r²SCAN single point, 7 runs: from 8 s (8 atoms, 1,536 k-points) to 4.5 min (64 atoms, 192 k-points) on 16 vCPUs (AMD EPYC), summing to 13 min.", "r²SCAN relaxation in a fixed cell, 4 runs (64 atoms, 3×3×3 k-mesh): from 77 s (4 steps) to 2.5 min (8 steps) on 16 vCPUs (AMD EPYC), summing to 7.0 min.", "Together these used 5.4 vCPU-hours.", "Its runs, timed or not, include those on the perfect crystal, but not any shared ones behind its elements' energies and its competing phases."]}}